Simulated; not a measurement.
{"formula": "MgPdInSn", "space_group": "P3m1", "property": "relaxed structure and formation energy", "method": {"name": "r²SCAN", "program": "dft", "known_error": "On alloys and other crystals with few anions or none in our tests, it missed measured formation enthalpies by 0.05 eV per atom and volumes by 1.5% on average. Its competing phases and elements may have used any of our builds. Put on one zero, their energies agreed within 0.13 meV per atom in nine of ten, but about one magnetic run in fifty ended in another state."}, "notes": ["A learned potential took the relaxation's first steps, and DFT finished it. No distortion of lower symmetry was looked for, except any that an order of spins or orbitals brings, so the crystal may be unstable against one.", "The values with spin–orbit coupling rest on a further run, with no atom moved. All the others leave it out.", "The hull is built from a list of measured and predicted phases of these elements, in the same method. Most of those were relaxed by a learned potential and then loosely by DFT, which in a few left the potential's cell as it was.", "In our tests the cohesive energies of 22 transition metals missed by 0.4 eV per atom on average, and a compound carries its elements' errors in proportion.", "The states at the Fermi level are averaged over about 0.1 eV.", "Our list of phases has no other structure of this formula, so none was compared.", "r²SCAN puts grey tin, the reference for Sn, about 0.1 eV per atom too far below white tin, the metal (against the real difference in Mehl et al., arXiv:2010.07168). So a metal's formation energy can be about 0.1 eV too high for each Sn atom, as our fit to measured intermetallics also finds, with a wide scatter. That changes its energy above the hull only where elemental Sn is a competing phase."], "structure": {"cell": {"a": 4.434, "c": 5.403}, "sites": [["Mg", "1a", 0, 0, 0], ["Pd", "1b", "1/3", "2/3", 0.15], ["In", "1b", "1/3", "2/3", 0.6555], ["Sn", "1c", "2/3", "1/3", 0.3425]], "relaxed_in": "r²SCAN", "before_relaxation": {"source": "a calculated one from the Alexandria database", "space_group": "P3m1", "cell": {"a": 4.491, "c": 5.416}, "sites": [["Mg", "1a", 0, 0, 0], ["Pd", "1b", "1/3", "2/3", 0.152], ["In", "1b", "1/3", "2/3", 0.6584], ["Sn", "1c", "2/3", "1/3", 0.3436]]}}, "values": {"formation_energy_eV_per_atom": -0.367, "energy_above_hull_meV_per_atom": 74, "cohesive_energy_eV_per_atom": 3.23, "band_gap_eV": 0.0, "states_at_fermi_level_per_eV_per_atom": 0.33, "unenhanced_sommerfeld_coefficient_mJ_per_K2_per_mol_of_atoms": 0.77, "density_g_per_cm3": 6.58, "volume_Å3_per_atom": 22.99, "magnetic_order": "none", "formation_energy_with_spin_orbit_eV_per_atom": -0.366, "band_gap_with_spin_orbit_eV": 0.0, "states_at_fermi_level_with_spin_orbit_per_eV_per_atom": 0.33, "dimensions_of_bonding": 3, "is_polar": true, "nearest_neighbours_Å": {"Pd–In": 2.67, "Mg–Pd": 2.69, "Pd–Sn": 2.76}, "neighbours": {"Mg": "3 Pd at 2.69 Å, 3 Sn at 3.16 Å and 3 In at 3.16 Å", "Pd": "2 In at 2.67 and 2.73 Å, 3 Mg at 2.69 Å and 3 Sn at 2.76 Å", "In": "2 Pd at 2.67 and 2.73 Å (180° apart), 3 Sn at 3.07 Å and 3 Mg at 3.16 Å", "Sn": "3 Pd at 2.76 Å, 3 In at 3.07 Å and 3 Mg at 3.16 Å"}, "lowest_mixture_of_other_formulas": [{"formula": "MgPdSn", "space_group": "F-43m", "share_of_atoms": 0.429, "formation_energy_eV_per_atom": -0.55, "structure_is_from": "OQMD"}, {"formula": "Pd3In7", "space_group": "Im-3m", "share_of_atoms": 0.357, "formation_energy_eV_per_atom": -0.458, "structure_is_from": "the Materials Project"}, {"formula": "Mg2Sn", "space_group": "Fm-3m", "share_of_atoms": 0.161, "formation_energy_eV_per_atom": -0.26, "structure_is_from": "the Materials Project"}, {"formula": "Sn", "share_of_atoms": 0.054}], "energy_above_that_mixture_meV_per_atom": 74}, "notes_on_the_results": {"notes": ["The formation energy is relative to hcp Mg, fcc Pd (ferromagnetic in r²SCAN, unlike the real metal; the moments lower that metal by about 10 meV per Pd atom), tetragonal In and grey Sn.", "No lower state came from starting with parallel or opposed spins."]}, "run_times": {"relaxation_and_ground_state": ["The learned potential PET-MAD, first guess at the structure, which DFT may not use (4 atoms): 11 s on 4 vCPUs (AMD EPYC).", "r²SCAN single point, 7 runs: from 8 s (4 atoms, 448 k-points, light settings) to 15 s (8 atoms, 243 k-points, spin-polarised, light settings) on 4 vCPUs (AMD EPYC), summing to 73 s.", "r²SCAN single point, 2 runs (8 atoms, spin-polarised, light settings): 9 s (224 k-points) and 10 s (256 k-points) on 16 vCPUs (AMD EPYC).", "r²SCAN relaxation (4 atoms, 525 k-points, 6 steps): 17 s on 4 vCPUs (AMD EPYC).", "r²SCAN relaxation (4 atoms, 2,250 k-points, 6 steps): 26 s on 16 vCPUs (AMD EPYC).", "r²SCAN single point with band energies (4 atoms, 486 k-points, bands at 231 k-points): 18 s on 4 vCPUs (AMD EPYC).", "r²SCAN single point with density of states (4 atoms, 1,859 k-points): 26 s on 4 vCPUs (AMD EPYC).", "r²SCAN+SOC single point with density of states (4 atoms, 1,859 k-points): 20 s on 16 vCPUs (AMD EPYC).", "Together these used 27 vCPU-minutes."]}}